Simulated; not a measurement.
{"formula": "MgSe", "space_group": "F-43m", "property": "point defect", "of": {"defect": "Mg vacancy"}, "method": {"name": "HSE06 supercell at one k-point, with the atoms held where r²SCAN+rVV10 left them after a search in PBEsol, and corrected for its size", "program": "VASP 6.6.1, with our DFT code for the band gap and the permittivities, and pydefect 0.10.1 for the correction", "known_error": "This sort of defect wasn't checked systematically, but donors' levels deeper than 0.1 eV were 0.3 eV from measured ones on average, and anion vacancies' 0.5 eV; it binds localised holes less deeply than our study in r²SCAN, by up to 2 eV in the widest gaps."}, "notes": ["Charges from +4 to −2 were calculated, in a supercell of 54 atoms whose images lie 12.6 Å apart. There, at one mean-value k-point, away from Γ, VASP relaxed 37 defect structures with PBEsol, and then, with r²SCAN+rVV10, the best at each charge that the defect held. A relaxation stops, often at its first step in the second functional, once it is predicted to gain under 4 meV more in the first or 8 meV in the second, and that gain is counted. One that runs out of steps may have up to 50 meV left. The size correction (after Kumagai and Oba) uses a static permittivity of 6.6.", "The remaining notes are on the crystal's structure and ground state.", "The gap in r²SCAN+rVV10 is typically 20 to 30% too narrow, by our tests."], "caution": "Some of these results are doubtful; see the notes after them.", "values": {"host_band_gap_eV": 3.67, "stable_charges": null, "transition_levels": [{"charges": "+2/0", "above_valence_band_eV": null, "below_conduction_band_eV": null}, {"charges": "0/-1", "above_valence_band_eV": 1.36, "below_conduction_band_eV": 2.3}, {"charges": "-1/-2", "above_valence_band_eV": 1.72, "below_conduction_band_eV": 1.95}]}, "structure": {"cell": {"a": 5.928}, "sites": [["Mg", "4a", 0, 0, 0], ["Se", "4c", 0.25, 0.25, 0.25]], "relaxed_in": "r²SCAN+rVV10", "starting_structure": "a calculated one from the Open Quantum Materials Database"}, "ground_state": {"method": "r²SCAN+rVV10", "program": "our DFT code", "energy_above_hull_meV_per_atom": 24, "magnetic_order": "none"}, "notes_on_the_results": {"notes": ["VASP then ran HSE06 on five of the defect's structures and on the perfect cell, with the atoms held. Those are the states that were stable in r²SCAN or might become so, and the hybrid hasn't tested any other charge. The valence-band top is the perfect cell's highest level, moved by r²SCAN's step from its k-point to the true top, and the gap of 3.7 eV is HSE06's by our DFT code.", "As the Fermi level rises through the gap, the defect's charge seems to go from +2 to 0, then −1, then −2. (+2/0) isn't settled: at a charge of +1, no state was found that holds its electron, but with a calculated band mass of 0.22 free-electron masses that would be bound too tightly for a hydrogen-like model. Whatever that state's energy, the charges +2 and 0 cross 1.13 eV above the valence-band top and 2.54 eV below the conduction-band bottom. The charge of 0 may not be stable at all, since the state at a charge of +1 may lie lower. (0/−1) lies 1.36 eV above the valence-band top and 2.30 eV below the conduction-band bottom. (−1/−2) lies 1.72 eV above the valence-band top and 1.95 eV below the conduction-band bottom.", "Counting from the valence-band top, the study from r²SCAN+rVV10's energies, in the same gap, has (+2/−1) unsettled at 0.89 eV; (−1/−2) at 2.31 eV. That study's energy at a charge of −1 isn't plain r²SCAN's, whose self-interaction tends to spread a carrier. The trapped hole's energy is taken from its orbital, as calculated in the same structure without that carrier.", "At a charge of −2, its 4 nearest Se (at first 2.57 Å away) move about 0.1 Å inwards. At a charge of −1, with one unpaired electron and 70% of the atoms' spin on one Se, its 4 nearest Se (at first 2.57 Å away) move by up to 0.3 Å outwards and 0.2 Å inwards. At a charge of 0, one Se atom nearby moves 1.3 Å towards the site, and then has 1 Se at 2.44 Å and 2 Mg at 2.70 Å. At a charge of +2, one Se atom nearby moves 3.2 Å, into the empty site, and then has 3 Se at 2.55 to 2.63 Å.", "With self-interaction taken out, the study in r²SCAN traps a hole 2.31 eV from the valence-band top, at a charge of −1. Methods can differ by half an eV or more on such a carrier, even on one structure.", "At a charge of +4, +3 and +2 at least one starting structure didn't settle, or rearranged the whole cell, and is left out. At a charge of 0 or above, the vacancy's holes can bond the anions around it in many ways. So further starting structures brought those anions together, or moved one towards the empty site. The most promising new structures, if any, were also relaxed in r²SCAN+rVV10, and count where it finds them clearly lower. A still lower one isn't ruled out.", "At a charge of +2 it has in effect become Se on Mg's site beside a vacancy of Se. No barrier to that change was calculated, so a plain vacancy may persist, with other levels. Only the nearest neighbours are listed, so longer bonds may be left out.", "HSE06 often makes so wide a gap too narrow, by a few tenths of an eV or, in the widest, by over 2 eV, so levels may lie further from one edge or both than is given, and one just inside the true gap may be missed.", "The remaining notes are on the crystal's structure and ground state.", "The crystal lies 24 meV per atom above another structure of this formula, a measured one (COD 9008673) in space group Fm-3m."]}, "run_times": {"this_property": ["Our DFT code, r²SCAN single point, 2 runs (2 atoms): 3 s (9×9×9 k-mesh) and 4 s (6×6×6 k-mesh) on 4 vCPUs (AMD EPYC).", "Our DFT code, r²SCAN single point with band energies, 2 runs (2 atoms, 6×6×6 k-mesh): 3 s (bands at 45 k-points) and 5 s (bands at 2 k-points) on 4 vCPUs (AMD EPYC).", "Our DFT code, HSE06 single point with band energies (2 atoms, 5×5×5 k-mesh, bands at 2 k-points): 7 s on 16 vCPUs (AMD EPYC).", "Our DFT code, r²SCAN single point with band energies (2 atoms, 7×7×7 k-mesh, bands at 4 k-points): 3 s on 4 vCPUs (Intel Xeon 6975P-C).", "Our DFT code, r²SCAN DFPT Γ-point phonons, permittivity and Born charges with their ground state (2 atoms, 6×6×6 k-mesh, further k-points of its own for the field's response): 8 s on 4 vCPUs (Intel Xeon Platinum 8488C).", "pydefect, finite-size charge corrections, 53 runs: 1 to 4 s each on 4 vCPUs, summing to 2.4 min.", "Its runs, timed or not, include those on the perfect crystal, and the semilocal search for the defect's structures."]}}